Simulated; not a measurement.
{"formula": "Cu3NbSeS3", "space_group": "R3m", "property": "band gap under pressure", "method": {"name": "r²SCAN, from cells of slightly less and more volume with the shape and atoms relaxed, at 0 K", "program": "dft", "known_error": "In our tests of r²SCAN on nine mostly stiff crystals without moments, the gap's dE/d ln V was on average 1.0 eV from the measured one and its dE/dP 7 meV per GPa, though a soft crystal's error per GPa can be many times that."}, "notes": ["The remaining notes are on the crystal's structure and ground state.", "r²SCAN puts Cu's and Ag's filled d levels too high, so such a compound's gap is typically 0.6 to 1.1 eV too narrow, and can close."], "caution": "Some of these results are doubtful; see the notes after them.", "structure": {"cell": {"a": 7.885, "c": 9.412}, "sites": [["Cu", "9b", 0.1637, 0.8363, 0], ["Nb", "3a", 0, 0, 0.1705], ["Se", "3a", 0, 0, 0.4296], ["S", "9b", 0.1743, 0.8257, 0.7528]], "relaxed_in": "r²SCAN", "starting_structure": "a calculated one from the Open Quantum Materials Database"}, "values": {"gap_slope_with_pressure_meV_per_GPa": -6.5, "gap_slope_with_log_volume_eV": 0.27, "least_direct_gap_slope_with_log_volume_eV": 0.58, "hydrostatic_bulk_modulus_GPa": 42.2}, "ground_state": {"method": "r²SCAN", "program": "dft", "energy_above_hull_meV_per_atom": 0, "band_gap_eV": 1.73, "magnetic_order": "none"}, "notes_on_the_results": {"notes": ["With 2% less and more volume (steps of 0.02 in ln V), and the shape and atoms relaxed, the pressure changes by +0.88 and −0.81 GPa, which is a bulk modulus of 42.2 GPa. Each 1% of volume changes a by 0.36% and c by 0.29%.", "The r²SCAN gap changes by −7 meV when squeezed and by +4 meV when stretched, so dE/d ln V is 0.27 eV and dE/dP is −6.5 meV per GPa.", "The least direct gap changes by −13 meV when squeezed and by +10 meV when stretched, so its dE/d ln V is 0.58 eV and its dE/dP is −13.8 meV per GPa.", "A slope of under 1 eV in the volume is within the method's error, so even its sign is unsure."]}, "run_times": {"this_property": ["r²SCAN relaxation in a fixed cell, 5 runs (8 atoms, 256 k-points): from 11 s (2 steps) to 17 s (5 steps) on 16 vCPUs (AMD EPYC), summing to 68 s.", "r²SCAN single point with band energies, 3 runs (8 atoms, 54 k-points, bands at 27 k-points): 12 to 14 s each on 4 vCPUs (AMD EPYC), summing to 38 s.", "Together these used 21 vCPU-minutes."]}}